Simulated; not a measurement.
{"formula": "Y5ZrAs6", "space_group": "C2/m", "property": "optical response and colour of a metal", "method": {"name": "r²SCAN", "program": "our DFT code", "known_error": "In our tests on 21 metals, its reflectance near 633 nm missed the measured one by 4 percentage points in the median, but by 19 to 28 in copper, TiN and AuAl₂, and in an earlier test by 38 in VN."}, "notes": ["The spectrum is that of independent particles, without local fields or spin–orbit coupling. The free electrons' damping isn't calculated, but taken as 0.1 eV. The transitions between bands are smeared by 0.1 eV, and their lifetimes, which would smooth peaks and dips, are left out.", "A reflectance is a flat surface's at normal incidence, and the colour is that of its mirror reflection in daylight. They and ε are means over polarisations. The film is free-standing and has that mean ε, and the sunlight is AM1.5G. The sphere is far smaller than the wavelength, and a value for a range is a mean over photon energy.", "The lowest plasmon is taken as the first energy at which ε₁ rises through zero with an ε₂ under 2, or under 5 if that zero is sharp. The strongest peak of energy loss can lie far higher."], "structure": {"cell": {"a": 7.047, "b": 12.194, "c": 7.043, "beta": 109.53}, "sites": [["Y", "2a", 0, 0, 0], ["Y", "4g", 0, 0.3312, 0], ["Y", "4h", 0, 0.166, 0.5], ["Zr", "2d", 0, 0.5, 0.5], ["As", "4i", 0.258, 0, 0.7454], ["As", "8j", 0.2433, 0.3379, 0.7438]], "relaxed_in": "r²SCAN", "starting_structure": "a calculated one from the Alexandria database"}, "values": {"unscreened_plasma_energy_of_free_electrons_eV": 3.23, "least_unscreened_plasma_energy_over_polarisations_eV": 3.11, "polarisation_of_plasmon_and_onset": "none, as they are those of the mean ε", "lowest_plasmon_eV": 0.85, "interband_onset_eV": null, "width_of_clear_window_above_plasmon_eV": 0.0, "reflectance_percent": {"450 nm": 38, "550 nm": 39, "633 nm": 38, "650 nm": 38}, "permittivity_at_633_nm": {"ε1": 11, "ε2": 11}, "interband_ε2": {"0.5 eV": 2.9, "0.75 eV": 1.0, "1 eV": 2.7, "1.25 eV": 6.6, "1.5 eV": 6.9, "2 eV": 11, "3 eV": 10, "5 eV": 9.1}, "colour_CIELAB": {"L*": 68, "a*": -1, "b*": 1, "C*": 1}, "sunlight_absorbed_by_an_opaque_piece_percent": 62, "daylight_through_a_10_nm_film_percent": 35, "width_of_hyperbolic_range_eV": 0.0, "absorption_of_a_small_sphere_in_water_um2_per_um3": {"400 to 700 nm": 12, "700 to 1350 nm": 4.7}, "mean_interband_ε2_from_800_to_2500_nm": 3.8}, "ground_state": {"method": "r²SCAN", "program": "our DFT code", "energy_above_hull_meV_per_atom": 7, "magnetic_order": "none"}, "repeats": [{"of": "a metal's optical spectrum", "report": ["Where the record gives no value, any figure that this repeat has for it isn't a value either.", "Optical spectrum by independent particles, in VASP with r²SCAN, on the structure that r²SCAN relaxed in our DFT code, without local fields or spin–orbit coupling. It takes from our DFT code what the highest bands add to ε₁. The free electrons' damping isn't calculated, but taken as 0.1 eV. VASP smears the transitions by 0.25 eV, against 0.1 in our DFT code, so more of the lowest ones' absorption can show at 0.5 eV.", "The free electrons' plasma energy is 3.11 eV (3.3 at 47° from a, 3.2 at 27° from c and 2.9 along b). The plasmon is given for light polarised in the direction in which the crystal conducts best. That polarisation's ε₁ first rises through zero at 0.85 eV, but with an ε₂ of 4.5 that is too damped to count as a plasmon. With such a loss a zero counts only if its width is under a fifth of its energy, and this one's width is 0.22 eV, which depends on the assumed damping. The lowest zero that is sharp, or has little loss, is the plasmon at 16.66 eV.", "The transitions between bands give a mean ε₂ of 7.2 at 0.5 eV, 3.7 at 1 eV, 9.8 at 2 eV, 10 at 3 eV and 9.0 at 5 eV. Up to 8 eV, it has a peak of 12 at 2.7 eV. For light polarised in the direction in which the crystal conducts best, their ε₂ is already over 1 at 0.3 eV, the lowest energy that is looked at, so no onset is given. A clear window, in which it stays under 1 just above the plasmon, is looked for only where the plasmon lies under 5 eV.", "At 633 nm (1.96 eV) the mean ε is 9.4 + 9.8i, which carries no surface plasmon at this wavelength, so that the quality −ε₁/ε₂ counts as 0, and a flat surface reflects 37%, as a mean over polarisations.", "It reflects 39% at 450 nm, 37% at 550 nm and 36% at 650 nm. In daylight that is a lightness L* of 67, with a* = 1 (red is positive and green negative) and b* = −2 (yellow is positive and blue negative), for a chroma of 2.", "An opaque piece absorbs 62% of sunlight (AM1.5G), and a free film 10 nm thick, with its ε averaged over directions, would pass 38% of daylight.", "A sphere of it in water, far smaller than the wavelength, has a cross-section for absorption, in μm² for each μm³, of 12 from 400 to 700 nm and 5.0 from 700 to 1350 nm, as means over photon energy. Between 0.5 and 5 eV its most prominent peak is at 0.78 eV, where it is 16 and ε is −3.1 + 4.8i for the polarisation that absorbs most. By 5 eV it has risen further, to 44. The sphere's plasmon needs ε₁ near −3.5 and a small ε₂.", "From 800 to 2500 nm the transitions between bands give a mean ε₂ of 4.9. Within that range their ε₂ is 7.2 at 0.5 eV, 2.9 at 0.75 eV, 3.7 at 1 eV, 5.8 at 1.25 eV and 8.2 at 1.5 eV.", "From 5.71 eV to 5.92 eV, ε₁ is negative for one polarisation and positive for another. But to count as hyperbolic it has to be larger in size than ε₂ in both, and no such range is 0.05 eV wide. Within that stretch it comes nearest at 5.86 eV, where ε is −0.22 + 8.9i along b and 0.25 + 8.9i at 33° from a.", "These values are from the mean of the spectra on several k-meshes, whose plasma energies are 3.0, 3.1 and 3.2 eV."]}], "notes_on_the_results": {"notes": ["The free electrons' plasma energy is 3.23 eV (3.4 at 38° from a, 3.2 at 18° from c and 3.1 along b). With the transitions between bands, the lowest plasmon lies at 0.85 eV, where the mean ε₁ rises through zero and ε₂, with the free electrons' part, is 3.1. With such a loss a zero counts only if its width is under a fifth of its energy, and this one's width is 0.13 eV, which depends on the assumed damping.", "Up to 8 eV, the mean ε₂ of the transitions between bands has a local peak of 11 at 2.3 eV. It is already over 1 at 0.3 eV, the lowest energy that is looked at, so no onset is given. It is over 1 at the plasmon, so no clear window, in which it would stay under 1, opens there.", "Between 0.5 and 5 eV, a small sphere of it in water absorbs with its most prominent peak at 0.78 eV, where its cross-section for each volume is 25 μm² per μm³ and ε is −3.0 + 3.0i for the polarisation that absorbs most. By 5 eV that cross-section has risen further, to 44. The sphere's plasmon needs ε₁ near −3.5 and a small ε₂.", "From 5.81 eV to 5.94 eV, ε₁ is negative for one polarisation and positive for another. But to count as hyperbolic it has to be larger in size than ε₂ in both, and no such range is 0.05 eV wide. Within that stretch it comes nearest at 5.90 eV, where ε is −0.30 + 8.4i at 6° from c and 0.34 + 9.2i nearly perpendicular to the bc plane."]}, "run_times": {"this_property": ["Our DFT code, r²SCAN single point with independent-particle optics (12 atoms, 6×6×6 k-mesh, 191 bands, k·p interpolation between the k-points): 78 s on 16 vCPUs (AMD EPYC)."]}}